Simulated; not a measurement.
{"formula": "C26H32N2NiO2S4", "space_group": "P-1", "property": "relaxed structure and formation energy", "method": {"name": "r²SCAN+rVV10", "program": "dft", "known_error": "On molecular and organic crystals with hydrogen in our tests, none with a Hubbard U, it put 14 formation energies 0.1 eV per atom below their measured enthalpies, and made volumes 5% too small, on average. Its competing phases and elements may have used any of our builds. Put on one zero, their energies agreed within 0.13 meV per atom in nine of ten, but about one magnetic run in fifty ended in another state."}, "notes": ["The hull is built from a list of measured and predicted phases of these elements, in the same method. Most of those were relaxed by a learned potential and then loosely by DFT, which in a few left the potential's cell as it was.", "In our tests the cohesive energies of 22 transition metals missed by 0.4 eV per atom on average, and a compound carries its elements' errors in proportion.", "The formation energy leaves out zero-point energy, which matters with so much hydrogen.", "The cohesive energy is relative to free atoms, and not to free molecules.", "An organic compound can lie far above the hull and still keep, since its bonds change only over high barriers.", "The groups are judged by their atoms' distances, and leave out bonds to metals.", "A label such as H1 counts that element's sites, in the structure's order.", "The formation energy is relative to N₂ molecules, H₂ molecules, ferromagnetic fcc Ni, graphite, O₂ molecules and orthorhombic S₈.", "Our list of phases has no other structure of this formula, so none was compared."], "caution": "Some of these results are doubtful; see the notes after them.", "values": {"formation_energy_eV_per_atom": -0.106, "energy_above_hull_meV_per_atom": 169, "cohesive_energy_eV_per_atom": 4.7, "band_gap_eV": 1.8, "gap_is_direct": true, "least_direct_gap_eV": 1.8, "density_g_per_cm3": 1.54, "volume_Å3_per_atom": 9.54, "magnetic_order": "none", "covalent_groups_of_non_metals_per_formula_unit": {"C13H16NOS2": 2}, "dimensions_of_bonding": 0, "is_polar": false, "nearest_neighbours_Å": {"H–C": 1.08, "C–O": 1.3, "C–C": 1.39, "N–C": 1.45, "C–S": 1.7, "Ni–S": 2.18}, "neighbours": {"N": "3 C (1 at 1.45 and 2 at 1.46 Å)", "H1, H2, H3, H4, H5, H6, H7, H8, H9, H10, H11, H12, H13, H14, H15 and H16": "1 C at 1.08 to 1.11 Å", "Ni": "4 S (2 at 2.18 and 2 at 2.21 Å) [NiS₄ square, angles 80 to 100°]", "C1": "1 O at 1.30 Å and 2 S at 1.70 Å", "C2, C6, C7, C10 and C12": "1 H at 1.08 to 1.09 Å and 2 C at 1.39 to 1.40 Å (C–C–C 119 to 121°)", "C3 and C4": "2 H at 1.09 to 1.10 Å (108 to 109° apart) and 2 C at 1.51 to 1.52 Å (C–C–C 109°)", "C5": "1 H at 1.09 Å, 1 O at 1.48 Å and 2 C at 1.51 Å", "C8, C9 and C13": "2 H at 1.09 to 1.11 Å (106 to 107° apart), 1 N at 1.45 to 1.46 Å and 1 C at 1.51 to 1.52 Å (N–C–C 110 to 115°)", "C11": "3 C (1 at 1.39, 1 at 1.40 and 1 at 1.51 Å)", "O": "2 C at 1.30 and 1.48 Å (119° apart)", "S1 and S2": "1 C at 1.70 Å and 1 Ni at 2.18 to 2.21 Å (C–S–Ni 84 to 85°)"}, "lowest_mixture_of_other_formulas": [{"formula": "CH4", "space_group": "I-43m", "share_of_atoms": 0.373, "formation_energy_eV_per_atom": -0.258, "structure_is_from": "the Materials Project"}, {"formula": "C", "share_of_atoms": 0.313}, {"formula": "(NH4)2S", "space_group": "Fm-3m", "share_of_atoms": 0.123, "formation_energy_eV_per_atom": -0.377, "structure_is_from": "OQMD"}, {"formula": "H2O", "space_group": "R-3", "share_of_atoms": 0.09, "formation_energy_eV_per_atom": -1.067, "structure_is_from": "the Materials Project"}, {"formula": "(NH4)2S5", "space_group": "P2_1/c", "share_of_atoms": 0.056, "formation_energy_eV_per_atom": -0.3, "structure_is_from": "the Materials Project"}, {"formula": "NiS2", "space_group": "Pa-3", "share_of_atoms": 0.045, "formation_energy_eV_per_atom": -0.46, "structure_is_from": "the Materials Project"}], "energy_above_that_mixture_meV_per_atom": 169}, "structure": {"cell": {"a": 6.296, "b": 7.533, "c": 14.443, "alpha": 94.76, "beta": 97.59, "gamma": 108.23}, "sites": [["N", "2i", 0.3157, 0.2022, 0.7633], ["H", "2i", -0.0144, 0.7358, 0.4826], ["H", "2i", -0.0165, 0.3219, 0.6835], ["H", "2i", 0.0029, 0.2726, 0.859], ["H", "2i", 0.0708, 0.9609, 0.6283], ["H", "2i", 0.1625, 0.5362, 0.6541], ["H", "2i", 0.1977, 0.4511, 0.9447], ["H", "2i", 0.2586, 0.0706, 0.3181], ["H", "2i", 0.2766, 0.6037, 0.437], ["H", "2i", 0.3266, 0.6452, 0.8202], ["H", "2i", 0.3194, 0.2736, 0.6268], ["H", "2i", 0.3421, 0.1875, 0.9076], ["H", "2i", 0.3452, 0.3015, 0.4612], ["H", "2i", 0.3518, 0.8057, 0.2418], ["H", "2i", 0.4741, 0.0199, 0.8143], ["H", "2i", 0.5035, 0.4529, 0.7146], ["H", "2i", 0.5209, 0.4016, 0.879], ["Ni", "1a", 0, 0, 0], ["C", "2i", -0.0064, 0.7255, 0.8718], ["C", "2i", 0.151, 0.7767, 0.5265], ["C", "2i", 0.1496, 0.4317, 0.7029], ["C", "2i", 0.169, 0.3829, 0.8723], ["C", "2i", 0.1726, 0.5224, 0.8025], ["C", "2i", 0.1985, 0.9036, 0.6082], ["C", "2i", 0.3141, 0.7022, 0.5009], ["C", "2i", 0.3347, 0.3423, 0.6981], ["C", "2i", 0.3508, 0.2934, 0.8597], ["C", "2i", 0.425, 0.1144, 0.3617], ["C", "2i", 0.412, 0.9608, 0.6645], ["C", "2i", 0.4738, 0.2438, 0.4424], ["C", "2i", 0.4722, 0.0982, 0.7536], ["O", "2i", 0.0209, 0.407, 0.195], ["S", "2i", 0.2232, 0.1876, 0.1219], ["S", "2i", 0.215, 0.8339, 0.9607]], "relaxed_in": "r²SCAN+rVV10", "before_relaxation": {"source": "a measured one from the Crystallography Open Database", "space_group": "P-1", "cell": {"a": 6.414, "b": 7.948, "c": 14.583, "alpha": 98.68, "beta": 97.77, "gamma": 106.06}, "sites": [["N", "2i", 0.3143, 0.2003, 0.772], ["H", "2i", 0.0135, 0.7037, 0.5105], ["H", "2i", 0.0236, 0.3385, 0.6889], ["H", "2i", 0.0259, 0.3027, 0.8636], ["H", "2i", 0.0897, 0.9106, 0.6493], ["H", "2i", 0.1913, 0.5103, 0.6705], ["H", "2i", 0.1937, 0.4549, 0.9426], ["H", "2i", 0.2705, 0.0333, 0.3311], ["H", "2i", 0.2962, 0.628, 0.4515], ["H", "2i", 0.3242, 0.6155, 0.8313], ["H", "2i", 0.3314, 0.2661, 0.645], ["H", "2i", 0.3391, 0.2149, 0.9118], ["H", "2i", 0.3508, 0.2481, 0.4673], ["H", "2i", 0.3837, 0.8231, 0.2278], ["H", "2i", 0.4665, 0.0318, 0.8166], ["H", "2i", 0.489, 0.4147, 0.7283], ["H", "2i", 0.4921, 0.3852, 0.8854], ["Ni", "1a", 0, 0, 0], ["C", "2i", 0.0057, 0.7292, 0.8732], ["C", "2i", 0.1585, 0.7562, 0.5423], ["C", "2i", 0.1692, 0.424, 0.7115], ["C", "2i", 0.1711, 0.3904, 0.8783], ["C", "2i", 0.185, 0.5181, 0.8115], ["C", "2i", 0.2053, 0.8816, 0.6254], ["C", "2i", 0.3257, 0.7106, 0.5076], ["C", "2i", 0.3432, 0.3283, 0.7089], ["C", "2i", 0.347, 0.2974, 0.8688], ["C", "2i", 0.4162, 0.0856, 0.3622], ["C", "2i", 0.4176, 0.9638, 0.6733], ["C", "2i", 0.4646, 0.2137, 0.4446], ["C", "2i", 0.4683, 0.0959, 0.765], ["O", "2i", 0.0034, 0.4078, 0.1909], ["S", "2i", 0.2083, 0.1875, 0.1272], ["S", "2i", 0.2198, 0.8401, 0.9633]]}}, "measured": ["Measured at an unlisted temperature: a = 6.414 Å, b = 7.948 Å, c = 14.583 Å, α = 98.68°, β = 97.77° and γ = 106.06° (Rajput et al., CrystEngComm, 2013; COD 7210099). The relaxed volume is 7.9% smaller. In the measured cell, the relaxed fractional coordinates put the farthest atom 0.57 Å from its measured place."], "notes_on_the_results": {"notes": ["DFT reaches this structure both by itself and after a learned potential has taken the relaxation's first steps. No distortion of lower symmetry was looked for, except any that an order of spins or orbitals brings, so the crystal may be unstable against one.", "Its volume ends 8% smaller than in the measured structure from which it began. The calculation leaves out thermal and zero-point expansion.", "The strongest bonds, judged by their lengths, form separate NiC₂₆O₂N₂H₃₂S₄ groups, and the shortest contact between those is H–H at 2.26 Å. Between atoms other than H it is Ni–C at 3.51 Å.", "No moments survive from a start with parallel spins.", "The band gap is direct, at a point near k = (0.3, 0.25, 0.2). The valence bands are as high at a point near k = (0.32, 0.29, −0.36), to within 0.01 eV. The conduction bands are as low at a point near k = (0.27, 0.13, 0.27), to within 0.01 eV. Here k is in the reciprocal axes of the conventional cell.", "In our tests on crystals of molecules, so narrow a gap in r²SCAN+rVV10 was typically 40 to 50% narrower than HSE06's."]}, "run_times": {"relaxation_and_ground_state": ["The learned potential PET-OMat, first guess at the structure, which DFT may not use (67 atoms): 57 s on 4 vCPUs (AMD EPYC).", "r²SCAN+rVV10 single point, 2 runs (67 atoms, 18 k-points, spin-polarised): 22 to 25 s each on 16 vCPUs (Intel Xeon).", "r²SCAN+rVV10 relaxation, 5 runs (67 atoms): from 13 s (12 k-points, 2 steps) to 78 s (18 k-points, 16 steps) on 16 vCPUs, summing to 2.9 min.", "r²SCAN+rVV10 single point with band energies, 2 runs (67 atoms, 18 k-points): 20 s (bands at 45 k-points) and 53 s (bands at 83 k-points) on 16 vCPUs (Intel Xeon).", "Together these used 82 vCPU-minutes."]}}